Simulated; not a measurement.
{"property": "capture of carriers at a defect's level", "host": "Hf₀.₅Zr₀.₅O₂ in hafnia's polar orthorhombic form, with Hf and Zr in alternate (001) planes", "formula": "HfZrO4", "space_group": "Pc", "defect": "C on a site of O next to a vacancy of O", "symbol": "C_O–v_O", "level": "(-1/-2)", "lies_on": "site 1 of O's 4 kinds (1 Hf and 2 Zr at a mean 2.11 Å in the crystal) and site 4 of O's 4 kinds (2 Hf and 2 Zr at a mean 2.19 Å in the crystal)", "method": "Every value is calculated by DFT, and not measured, in our plane-wave PAW DFT code. Each is under its method's name: the screened hybrid HSE06; DD-r²SCAN, which is r²SCAN with a share of 1/ε∞ = 0.205 of unscreened exact exchange; the middle-range hybrid HISS; or plain r²SCAN, whose gap is too narrow. The cell has 144 sites, on r²SCAN's lattice, with one mean-value k-point and smooth cutoffs centred on 510 eV (HSE06 and HISS) and 540 eV (DD-r²SCAN and r²SCAN). Each charge's start came from a search of many sites, shapes and spins in r²SCAN and HSE06, on an earlier build. HSE06 relaxed those starts. To find two states that a downhill path joins, one charge's structure is then given the other charge and relaxed. Each method relaxed both states at those spins, and followed each along the line through the minima, with closed shells kept unpolarised. Lower electronic states were searched for at both minima's structures, and not at the other points. The points take a looser SCF tolerance than the default, which moved a test's energy by under 0.2 meV. Where the carrier leaves its orbital on the defect, the difference of the two curves is extended as a straight line. Levels have Kumagai and Oba's correction (Phys. Rev. B 89, 195205), and count from that method's own band edges. The ions beyond the cell are added, as a second vibration that a point charge displaces, to the relaxation energies, Huang–Rhys factors, light, barriers and cross-sections. Cross-sections follow Alkauskas, Yan and Van de Walle (Phys. Rev. B 90, 075202), on each method's anharmonic curves. All take HSE06's electron–phonon coupling with the bands within 26 meV of the edge, uncorrected for the cell's charge, and a point charge's Sommerfeld factor at HSE06's harmonic mean mass. That analysis is by our own code. There is no spin–orbit coupling, dispersion term, vibrational entropy or narrowing of the gap by vibrations.", "lab_check": {"result": "This kind missed most of the marks that were set before it was compared with measurements. Only its levels passed. The figures are HSE06's, mostly for Si, Ge and GaN, and no gate oxide or silicon nitride was checked.", "levels": "Passed in HSE06 and DD-r²SCAN, and missed in the other two. 55 of 57 were found, and missed by 0.13 eV on average (10% of the gap), and by up to 0.67. DD-r²SCAN's missed by 0.13, HISS's by 0.18 and r²SCAN's by 0.28. Differences within a host missed by 0.14 eV, which is 90% of their mean size, though those over 0.2 eV had the right sign in 93% of pairs. The only three in oxides (Ga₂O₃ and ZnO) were all about 0.4 eV too shallow (34 to 71% of their depth). HSE06's gaps of GaN and AlN are 8% too narrow, and the other hybrids' 5 to 16% too wide. Oxides' gaps may be further off.", "relaxation_energies": "Missed. 20 were too large by 0.17 eV on average (53% of the measured mean), as an offset and not a factor, and the other hybrids' were larger still. In GaN about 0.07 eV of that comes from how the measured ones are defined. Changes within a host were good to 28%, and those over 0.1 eV had the right sign in 96% of pairs. Ten phonon energies were 37% too low, largely as they leave out the ions beyond the cell.", "light": "Missed. All 16 energies were too low, by 0.45 eV on average (17%; DD-r²SCAN's missed by 12% and HISS's by 11%) and by up to 1.3 in ZnO, though changes over 0.2 eV within a host all had the right sign. Ten widths in GaN were within 11% on average, but their order was unreliable.", "cross_sections": "Missed badly. 30 of 44 got a value. The 16 that release under three times their relaxation energy were off by a median factor of 10, and by up to 10⁵. The other 14 were off by a median factor of about 6,000, and by up to 10¹⁰ or more, nearly all too low, as were all 7 at attractive centres.", "barriers": "Missed. The cross-sections' own had a value for only 11, which missed by 0.02 eV on average, or as much as their size. Of the 16 classical barriers on the curves, 8 were under 0.1 eV, and the rest were 0.12 to 2.3 eV. So a high barrier or a small cross-section here doesn't show that the real capture is slow."}, "known_error": "A random sample, of 69 levels of 25 defects, was repeated in HSE06 in a cell about twice as large, at one k-point. In gaps over 2 eV the levels moved by 0.3% of the gap on average, the relaxation energies by 1.5% of their mean and the barriers by 5% of theirs. In narrower gaps those were 1.3%, 7% and 27%, the last mostly in a few cases. Cross-sections typically moved under twofold, but at worst by over 10⁵ (in Ge). By the later, fuller set of those repeats, about one in nine distances between the minima, and one in seven Huang–Rhys factors, moved by 10% or more. Searching 26 crossings in all coordinates changed their barriers by about 20% of their mean, and lowered 5 by over 0.1 eV. In a small cell, VASP's HSE06 repeated 172 sums of the two relaxation energies to 0.3% of their mean in the wider gaps, and to 0.5% in the narrower. In one more it ended in another electronic state, and was 55% higher. A barrier that rests on an extended curve is rough. Searching 61 defects again, with three times the random moves, found a lower state at 7 of their 183 stable charges (4%).", "definitions": "Q is the mass-weighted distance along the straight line from the higher charge's minimum (x = 0) to the lower's (x = 1). A charge's relaxation energy is its energy at the other's structure above its own minimum. Its phonon energy is from the cell's curvature along Q about that minimum, and its Huang–Rhys factor counts the phonons in its relaxation. A barrier on the curves is the least classical energy at which the two states meet, with the carrier at its band's edge. Tunnelling or a crossing off the line can make a real activation energy far lower, and a repulsive centre's field adds to it. Marcus's is (released − λ)²/4λ, for the mean relaxation energy λ, where the two are within twofold. A capture is inverted if it releases more than the final charge's relaxation energy. Light's energies are vertical ones, between the level and that band's edge. They're given where they lie in the gap and both charges keep the carrier on the defect, and don't show that it glows. A width is at half height, for a Gaussian. It takes one vibration along the line for all those in the cell, and so is narrower than they would give wherever soft and stiff ones both take part. A cross-section is for direct capture by many phonons alone, into one final structure, and is the coefficient over √(3kT/m), with the density-of-states mass. It leaves out capture through excited or hydrogen-like states, other vibrations, Auger capture and light, so a real one can be far larger. The carrier is taken to be in its band, though many oxides trap holes by themselves. A host's atom between the sites, with an empty site beside it, has sometimes just swung aside by about 1 Å, with its bonds whole. A small v is a vacancy.", "notes_with_values_in_HSE06_unless_they_name_another_method": ["In this host HSE06 traps a hole with no defect, about 0.35 eV from its band's edge. So a defect binds one only by as much as its level is deeper than that.", "Some of these results are doubtful; see the notes after them."], "band_gap_eV": {"HSE06": 5.62, "DD-r²SCAN": 6.33, "HISS": 6.49, "r²SCAN": 4.47}, "level_above_valence_band_eV": {"HSE06": 4.73, "DD-r²SCAN": 5.18, "HISS": 5.43, "r²SCAN": 3.96}, "distance_between_the_minima_u½Å": {"HSE06": 2.54, "DD-r²SCAN": 2.52, "HISS": 2.58, "r²SCAN": 2.39}, "longest_move_of_an_atom_Å": {"HSE06": 0.12, "DD-r²SCAN": 0.11, "HISS": 0.12, "r²SCAN": 0.11}, "part_of_each_relaxation_energy_from_ions_beyond_the_cell_eV": 0.29, "states": [{"charge": -1, "net_spin_μB": 1, "structure_in_HSE06": "One C lies on a 4-fold site of O, with 2 Zr at 2.08 to 2.17 Å, 2 Hf at 2.12 to 2.15 Å and 2 O at 2.64 to 2.68 Å. A 3-fold site of O is empty, 2.32 Å from the C.", "relaxation_energy_eV": {"HSE06": 0.89, "DD-r²SCAN": 0.9, "HISS": 0.96, "r²SCAN": 0.81}, "phonon_energy_meV": {"HSE06": 28, "DD-r²SCAN": 28, "HISS": 29, "r²SCAN": 27}, "Huang_Rhys_factor": {"HSE06": 25.0, "DD-r²SCAN": 25.0, "HISS": 27.0, "r²SCAN": 22.0}}, {"charge": -2, "net_spin_μB": 0, "structure_in_HSE06": "One C lies on a 4-fold site of O, with 2 Zr at 2.07 to 2.14 Å, 2 Hf at 2.11 to 2.12 Å and 2 O at 2.63 to 2.66 Å. A 3-fold site of O is empty, 2.42 Å from the C.", "relaxation_energy_eV": {"HSE06": 0.83, "DD-r²SCAN": 0.85, "HISS": 0.9, "r²SCAN": 0.73}, "phonon_energy_meV": {"HSE06": 27, "DD-r²SCAN": 28, "HISS": 29, "r²SCAN": 27}, "Huang_Rhys_factor": {"HSE06": 23.0, "DD-r²SCAN": 24.0, "HISS": 25.0, "r²SCAN": 20.0}}], "electron_capture": {"reaction": "C_O–v_O(-1) + e⁻ → C_O–v_O(-2)", "centre": "repulsive", "energy_released_eV": {"HSE06": 0.88, "DD-r²SCAN": 1.15, "HISS": 1.07, "r²SCAN": 0.5}, "barrier_on_the_curves_eV": {"HSE06": 0.0, "DD-r²SCAN": 0.03, "HISS": 0.01, "r²SCAN": 0.02}, "Marcus's_barrier_eV": {"HSE06": 0.0, "DD-r²SCAN": 0.02, "HISS": 0.0, "r²SCAN": 0.02}, "emitted_light_eV": {"HSE06": 0.06, "DD-r²SCAN": 0.3, "HISS": 0.17}, "absorbed_light_that_frees_the_carrier_eV": {"HSE06": 1.77, "DD-r²SCAN": 2.05, "HISS": 2.02, "r²SCAN": 1.31}, "direct_multiphonon_cross_section_at_300_K_cm²": {"HSE06": 6.6e-17, "DD-r²SCAN": 3.1e-17, "HISS": 5.6e-17, "r²SCAN": 3e-17}, "its_range_among_the_hybrids_in_decades": 0.3, "in_HSE06": {"coupling_eV_per_u½Å": 0.015, "coupling_taken_at": "C_O–v_O(-2)", "Sommerfeld_factor_at_300_K": 0.015, "coefficient_at_300_K_cm³_per_s": 5.7e-10, "cross_section_cm²": {"150 K": 2.1e-17, "450 K": 1e-16}, "its_activation_energy_near_300_K_eV": 0.03}}, "hole_capture": {"reaction": "C_O–v_O(-2) + h⁺ → C_O–v_O(-1)", "centre": "attractive", "energy_released_eV": {"HSE06": 4.73, "DD-r²SCAN": 5.18, "HISS": 5.43, "r²SCAN": 3.96}, "barrier_on_the_curves_eV": {"HSE06": "over 2.5", "DD-r²SCAN": "over 2.5", "HISS": "over 2.5", "r²SCAN": "over 2.5"}, "Marcus's_barrier_eV": {"HSE06": "over 2.5", "DD-r²SCAN": "over 2.5", "HISS": "over 2.5", "r²SCAN": "over 2.5"}, "emitted_light_eV": {"HSE06": 3.84, "DD-r²SCAN": 4.28, "HISS": 4.47, "r²SCAN": 3.16}, "its_width_at_0_K_eV": {"HSE06": 0.48, "DD-r²SCAN": 0.48, "HISS": 0.49, "r²SCAN": 0.46}, "absorbed_light_that_frees_the_carrier_eV": {"HSE06": 5.56, "DD-r²SCAN": 6.03, "HISS": 6.33}, "doubts_on_the_cross_section": "In HSE06 the capture releases over three times its relaxation energy, where one vibration gives far too little, and other routes usually take over. The coupling along the line is very weak, as it is where symmetry forbids it, so other vibrations, or a band just past the edge, may carry the capture. An attractive centre often captures much faster through its hydrogen-like states.", "direct_multiphonon_cross_section_at_300_K_cm²": {"HSE06": "under 1e-24", "DD-r²SCAN": "under 1e-24", "HISS": "under 1e-24", "r²SCAN": "under 1e-24"}, "in_HSE06": {"coupling_eV_per_u½Å": 0.0027, "coupling_taken_at": "C_O–v_O(-1)", "Sommerfeld_factor_at_300_K": 18.0}}, "agreement_between_methods": {"the_level_lies": {"in the gap's upper half": "HSE06, DD-r²SCAN, HISS and r²SCAN"}, "the_lower_barrier_on_the_curves_is": {"the electron's": "HSE06, DD-r²SCAN, HISS and r²SCAN"}, "the_electron's_capture_is": {"inverted": "HSE06, DD-r²SCAN and HISS", "not inverted": "r²SCAN"}, "the_hole's_capture_is": {"inverted": "HSE06, DD-r²SCAN, HISS and r²SCAN"}, "range_of_λ_among_the_hybrids_as_percent_of_its_mean": 8}, "atoms_in_HSE06": {"orbital_that_takes_the_carrier": "By Löwdin's projections at x = 0.5 and one k-point, which can make like atoms differ, it has 32% on Zr2 (mostly d), 19% on Hf1 (mostly d) and 17% on Zr1 (mostly d), and 3% on the half of the atoms that is furthest from the defect.", "bonds_and_near_distances_that_change_most_Å_from_-1_to_-2": ["Zr2–Hf1 3.924 → 3.725", "Zr1–Zr2 3.930 → 3.737", "Zr1–Hf1 3.570 → 3.386", "Zr2–O10 2.180 → 2.310", "Hf1–O9 2.215 → 2.306", "Zr1–O7 2.290 → 2.364", "Zr1–O8 2.093 → 2.159", "Hf1–O3 2.084 → 2.144", "Zr4–O4 2.193 → 2.155"], "shortest_distances_between_a_vacancy's_neighbours_Å": ["Zr–Hf 3.57 → 3.39 (3.42 in the perfect crystal)", "Zr–Hf 3.92 → 3.73 (3.72 in the perfect crystal)", "Zr–Zr 3.93 → 3.74 (3.76 in the perfect crystal)"], "columns": "atom | place at x = 0, in Å from the defect's middle | move to x = 1, in Å | moments at x = 0 and 1, in μB | Bader charges likewise", "nearest_atoms": ["C1 | 0.34 1.08 -0.26 | 0.01 0.10 -0.01 | 0.04 0.00 | -1.99 -1.96", "Zr1 | 1.51 -0.04 1.03 | -0.10 -0.02 -0.03 | 0.14 0.00 | 2.45 2.33", "Hf1 | -0.85 0.00 -1.65 | 0.03 -0.04 0.10 | 0.15 0.00 | 2.53 2.38", "Zr2 | -1.22 -2.87 1.01 | 0.06 0.09 -0.04 | 0.35 0.00 | 2.33 2.04", "Hf2 | 1.72 2.18 -1.49 | 0.01 0.01 -0.02 | 0.02 0.00 | 2.65 2.63", "Zr3 | -1.13 2.15 0.93 | -0.01 0.01 0.00 | 0.01 0.00 | 2.60 2.58", "O1 | 0.22 1.29 2.37 | -0.02 -0.01 -0.01 | 0.00 0.00 | -1.39 -1.39", "O2 | -2.89 -1.79 0.26 | -0.04 -0.01 0.00 | 0.02 0.00 | -1.39 -1.38", "O3 | 0.19 1.27 -2.93 | 0.01 -0.02 0.01 | 0.00 0.00 | -1.38 -1.39", "O4 | 2.25 -1.78 0.21 | 0.04 0.00 0.01 | 0.02 0.00 | -1.40 -1.40", "O5 | -2.35 0.83 -0.34 | 0.00 0.00 0.02 | 0.00 0.00 | -1.40 -1.40", "O6 | 0.83 -1.15 2.76 | 0.03 0.02 0.08 | 0.03 0.00 | -1.41 -1.40", "O7 | 3.12 0.94 -0.27 | -0.01 0.00 -0.02 | 0.00 0.00 | -1.38 -1.38", "O8 | 2.86 0.95 2.29 | -0.02 -0.02 -0.01 | 0.00 0.00 | -1.39 -1.39", "O9 | -2.44 0.93 -2.86 | -0.01 -0.01 0.01 | 0.00 0.00 | -1.39 -1.39", "O10 | -2.46 -4.15 2.26 | -0.01 -0.01 0.01 | 0.01 0.00 | -1.38 -1.38", "Zr4 | 4.06 -2.78 0.96 | 0.01 0.00 0.00 | 0.00 0.00 | 2.73 2.73"]}, "curves_in_HSE06": {"columns": "x | Q in u½Å | the cell's energy in eV above its own minimum, of C_O–v_O(-1) | of C_O–v_O(-2). Brackets mark a point that the curve leaves out, as one charge's electrons are changing their state there or before it, and a dash one that wasn't obtained.", "points": ["-2.15 | -5.46 | 2.303 | –", "-1.54 | -3.90 | 1.382 | (2.521)", "-1.00 | -2.54 | 0.597 | (1.848)", "-0.48 | -1.22 | 0.139 | 1.124", "0.00 | 0.00 | 0.000 | 0.539", "0.25 | 0.63 | 0.038 | 0.309", "0.50 | 1.27 | 0.151 | 0.140", "0.75 | 1.90 | 0.340 | 0.035", "1.00 | 2.54 | 0.604 | 0.000", "1.50 | 3.81 | 1.360 | 0.146", "2.01 | 5.10 | 2.441 | 0.608", "2.52 | 6.39 | 3.845 | 1.408", "3.04 | 7.73 | 5.627 | 2.608"]}, "host_crystal": {"primitive_cell_Å": ["0.0000 5.0511 0.0000", "-0.0077 0.0000 5.0781", "5.2654 0.0000 -0.0080"], "supercell_matrix": [[-2, 1, -1], [1, -2, -1], [-1, -2, 1]], "nearest_image_Å": 12.5, "means_over_directions_in_r²SCAN": {"optical_permittivity": 4.88, "static_permittivity": 23.6, "mean_longitudinal_optical_phonon_meV": 83}, "masses_of_one_band_and_valley_in_HSE06": {"electron": {"density_of_states": 1.8, "harmonic_mean": 1.8}, "hole": {"density_of_states": 2.5, "harmonic_mean": 1.7}}}, "notes_on_the_results": {"notes_with_values_in_HSE06_unless_they_name_another_method": ["C_O–v_O(-1) is never the lowest charge (a negative U), by at least 0.02 eV: 0 and -2 are equal at 4.42 eV from the valence band's edge, though their lowest states and its own aren't all on one kind of site.", "This C_O–v_O(-2) lies 0.33 eV above the lowest that was found at that charge, which lies on site 3 of O's 4 kinds (2 Hf and 2 Zr at a mean 2.19 Å in the crystal) and site 4 of O's 4 kinds (2 Hf and 2 Zr at a mean 2.19 Å in the crystal). The level between the two charges' lowest states, which needs a change of site, is at 4.40 eV from the valence band's edge."]}, "run_times": ["HSE06 relaxation and search for lower electronic states in our DFT code, 4 runs (143 atoms): 29 to 34 s each on one H100.", "HSE06 in our DFT code: both charges' relaxations, the points of both curves, and the searches for lower electronic states (143 atoms): 236 s on one H100.", "HSE06 relaxation of the perfect supercell, and band edges in the primitive cell, in our DFT code (144 atoms): 24 s on one H200.", "HSE06 electron–phonon couplings with the band edges in our DFT code (143 atoms): 158 s on one H100.", "DD-r²SCAN in our DFT code: both charges' relaxations, the points of both curves, and the searches for lower electronic states (143 atoms): 289 s on one H100.", "DD-r²SCAN relaxation of the perfect supercell, and band edges in the primitive cell, in our DFT code (144 atoms): 24 s on one H200.", "HISS in our DFT code: both charges' relaxations, the points of both curves, and the searches for lower electronic states (143 atoms): 285 s on one H100.", "HISS relaxation of the perfect supercell, and band edges in the primitive cell, in our DFT code (144 atoms): 34 s on one H200.", "r²SCAN in our DFT code: both charges' relaxations, the points of both curves, and the searches for lower electronic states (143 atoms): 1,406 s on 32 vCPUs (AMD EPYC 9755).", "r²SCAN relaxation of the perfect supercell, and band edges in the primitive cell, in our DFT code (144 atoms): 17 s on 32 vCPUs (AMD EPYC)."]}